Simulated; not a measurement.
{"formula": "Sc3Te2Se2", "space_group": "C2/m", "property": "relaxed structure and formation energy", "method": {"name": "r²SCAN+rVV10", "program": "dft", "known_error": "On compounds with a large volume per atom in our tests, it missed measured formation enthalpies by 0.06 eV per atom and volumes by 1.7% on average. Its competing phases and elements may have used any of our builds. Put on one zero, their energies agreed within 0.13 meV per atom in nine of ten, but about one magnetic run in fifty ended in another state."}, "notes": ["A learned potential took the relaxation's first steps, and DFT finished it. No distortion of lower symmetry was looked for, except any that an order of spins or orbitals brings, so the crystal may be unstable against one.", "The values with spin–orbit coupling rest on a further run, with no atom moved. All the others leave it out.", "The hull is built from a list of measured and predicted phases of these elements, in the same method. Most of those were relaxed by a learned potential and then loosely by DFT, which in a few left the potential's cell as it was.", "In our tests the cohesive energies of 22 transition metals missed by 0.4 eV per atom on average, and a compound carries its elements' errors in proportion.", "The states at the Fermi level are averaged over about 0.1 eV.", "A label such as Sc1 counts that element's sites, in the structure's order.", "The formation energy is relative to hcp Sc (ferromagnetic in r²SCAN+rVV10, unlike the real metal; the moments lower that metal by about 40 meV per Sc atom), trigonal Te and trigonal Se."], "values": {"formation_energy_eV_per_atom": -1.694, "energy_above_hull_meV_per_atom": 24, "cohesive_energy_eV_per_atom": 4.99, "band_gap_eV": 0.0, "states_at_fermi_level_per_eV_per_atom": 0.41, "unenhanced_sommerfeld_coefficient_mJ_per_K2_per_mol_of_atoms": 0.96, "density_g_per_cm3": 5.08, "volume_Å3_per_atom": 25.61, "magnetic_order": "none", "formation_energy_with_spin_orbit_eV_per_atom": -1.688, "band_gap_with_spin_orbit_eV": 0.0, "states_at_fermi_level_with_spin_orbit_per_eV_per_atom": 0.41, "dimensions_of_bonding": 3, "is_polar": false, "nearest_neighbours_Å": {"Sc–Se": 2.65, "Sc–Te": 2.92}, "neighbours": {"Sc1": "2 Se at 2.65 Å (180° apart) and 4 Te at 2.92 Å [ScSe₂Te₄ octahedron]", "Sc2": "3 Se (1 at 2.66 and 2 at 2.69 Å) and 3 Te (1 at 2.95 and 2 at 2.96 Å) [ScSe₃Te₃ octahedron, angles 86 to 97°]", "Te": "5 Sc (2 at 2.92, 1 at 2.95 and 2 at 2.96 Å)", "Se": "4 Sc (1 at 2.65, 1 at 2.66 and 2 at 2.69 Å)"}, "shortest_distances_of_other_pairs_Å": {"Sc–Sc": 3.8}, "lowest_mixture_of_other_formulas": [{"formula": "Sc3Se4", "space_group": "C2/m", "share_of_atoms": 0.5, "formation_energy_eV_per_atom": -1.98, "structure_is_by_analogy": true}, {"formula": "Sc3Te4", "space_group": "Pbam", "share_of_atoms": 0.5, "formation_energy_eV_per_atom": -1.455, "structure_is_by_analogy": true}], "energy_above_that_mixture_meV_per_atom": 24}, "structure": {"cell": {"a": 13.585, "b": 4.021, "c": 6.792, "beta": 104.92}, "sites": [["Sc", "2a", 0, 0, 0], ["Sc", "4i", 0.2535, 0, 0.739], ["Te", "4i", 0.3851, 0, 0.1595], ["Se", "4i", 0.1361, 0, 0.359]], "relaxed_in": "r²SCAN+rVV10", "before_relaxation": {"source": "a calculated one from the Alexandria database", "space_group": "C2/m", "cell": {"a": 13.674, "b": 4.036, "c": 6.848, "beta": 104.87}, "sites": [["Sc", "2a", 0, 0, 0], ["Sc", "4i", 0.2541, 0, 0.7394], ["Te", "4i", 0.3848, 0, 0.1587], ["Se", "4i", 0.1359, 0, 0.3596]]}}, "notes_on_the_results": {"notes": ["Through its 4 Te and 2 Se, Sc1 shares edges with 8 Sc, and corners with 6 Sc (Sc–Se/Te–Sc 171 to 173°). Through its 3 Te and 3 Se, Sc2 shares edges with 9 Sc, and corners with 3 Sc (Sc–Se/Te–Sc 171 to 173°).", "Another structure of this formula, one from Alexandria in space group C2/m too but with its atoms arranged differently, lies 8 meV per atom below the crystal. That structure has a formation energy of −1.702 eV per atom and 25.0 Å³ per atom, and is listed with 7 atoms in its primitive cell. On its own mesh of k-points, that structure's gap is zero in r²SCAN+rVV10.", "No lower state came from starting with parallel spins."]}, "run_times": {"relaxation_and_ground_state": ["The learned potential PET-MAD, first guess at the structure, which DFT may not use (7 atoms): 16 s on 4 vCPUs (AMD EPYC).", "r²SCAN+rVV10 single point, 2 runs (7 atoms): 9 s (225 k-points, light settings) and 13 s (72 k-points, spin-polarised) on 4 vCPUs (AMD EPYC).", "r²SCAN+rVV10 single point, 3 runs (7 atoms): from 8 s (225 k-points, spin-polarised, light settings) to 12 s (540 k-points) on 16 vCPUs (AMD EPYC), summing to 29 s.", "r²SCAN+rVV10 relaxation (7 atoms, 225 k-points, 6 steps): 13 s on 16 vCPUs (AMD EPYC).", "r²SCAN+rVV10 single point with band energies (7 atoms, 240 k-points, bands at 366 k-points): 12 s on 16 vCPUs (AMD EPYC).", "r²SCAN+rVV10 single point with density of states (7 atoms, 135 k-points, 1,080-point k-mesh for the density of states): 7 s on 16 vCPUs (AMD EPYC).", "r²SCAN+rVV10+SOC single point with density of states (7 atoms, 135 k-points, 1,080-point k-mesh for the density of states): 34 s on 16 vCPUs (AMD EPYC).", "Together these used 28 vCPU-minutes."]}}